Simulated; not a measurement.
{"what": "Modifying a surface, as before an etch: OH replaced by Cl, on hydroxylated monoclinic ZrO₂(-111), with 4.5 bridging OH per nm²", "coverage": "6 exchanges in the cell, which is 4.5 per nm², or 2 for each (1×1) cell of the unreconstructed face", "series": "The coverage changes, through 1, 2, 4 and 6 in the cell.", "method": "Plane-wave PAW DFT in our DFT code, with a smooth cutoff centred on 570 eV, a Γ-centred 2×2 mesh, a dipole correction, and Gaussian smearing of 0.02 eV, extrapolated to zero. Slabs and gases were relaxed in r²SCAN+rVV10. RPBE, rev-vdW-DF2 and HSE06 are single points on the r²SCAN+rVV10 structures and lattice, and of those only rev-vdW-DF2 has dispersion. The cell keeps the untreated lattice, so a modified layer can be strained. Energies have no zero-point, thermal or spin–orbit terms, and none is a barrier. Each slab's energy had a search for lower electronic states, spin-polarised ones included (a lighter one in HSE06). Each gas is the lowest of a few shapes, in each functional's own lowest spin, which needn't be the measured ground state.", "starting_surface": "Zr₃₆H₁₂O₇₈, over 133.1 Å². The slab was cut from the bulk crystal, with 3 trilayers, of which the lowest is held. Water was split on it, at places that were sought with the learned potential PET-MAD and ranked in r²SCAN+rVV10. Its back has the same ending, which is held too. Every OH bridges two Zr, whereas half of those on the like face of HfO₂ are terminal, so the two differ in their sites as well as their cation.", "search": "Basin hopping with short anneals, on the learned potentials PET-MAD-XS and PET-MAD-S (1.6), which have no spin, tried 11,586 structures, with the added atoms on the surface, in its bonds and beneath it. The lowest structures on like materials and with other added elements were also tried here, first on a learned potential. The surface's own atoms could move, but none was added or lost beyond the exchange, which fixes only the net composition. A structure didn't count if a molecule had come off (but for a hydride that hydrogen bonds hold), if two like added atoms had bonded, if one lay among the held atoms, or if it stood over 6 Å above the starting top. DFT calculated 16 of them and relaxed 2, with PET-MAD-S choosing the optimiser's steps. The lowest in this cell needn't be the real surface's form, nor one that it can reach.", "known_errors": "This surface's values haven't been checked against measurements. On elemental metals, r²SCAN+rVV10 overbound 14 measured adatoms by a mean 12% of their bonds (0.41 eV), and RPBE erred by 5%. Against nine measured enthalpies of reactions among main-group gases, the bare electronic energies were off by a mean 2% (0.16 eV) in r²SCAN+rVV10, 8% in RPBE, 5% in rev-vdW-DF2 and 2% in HSE06. Against four of tungsten's fluorides, which also lack spin–orbit coupling, r²SCAN+rVV10 overbound by a mean 7% (0.9 eV). Removal energies haven't been checked against measurements, and aren't etch rates. They can jump by several eV between coverages, with how well the hole heals. Of about 1,600 whose remaining atoms another calculation also reached, a fifth were over 10% lower with the rest in its lowest known form. RPBE's removal energies can be far below the others'. In one test each on Si, TiN and HfO₂, relaxing the slabs in RPBE at its own volume raised them by 1, 5 and 19% (up to 0.65 eV), which closed under a fifth of that difference. A second search, twice as hard and from another seed, ended over 0.05 eV a cell above or below the first in 3 of 78 plain overlayers, and in 33 of 76 rebuilt layers. Those 33 differed by a median 3% of the mean reaction energy (0.04 eV), and four by over 10%. On the same structures and one k-point, VASP differed from our DFT code by a mean 0.7% in both 173 reaction energies (0.01 eV) and 100 removal energies (0.03 eV).", "lowest_structure_in_r²SCAN+rVV10": "The added atoms lie on the surface, and break none of its back bonds.", "reaction_energies_eV (negative is downhill)": [{"reaction": "OH(surface) + HCl(g) → Cl(surface) + H₂O(g)", "mean_from_the_starting_surface": {"r²SCAN+rVV10": -0.36, "RPBE": -0.26, "rev-vdW-DF2": -0.32, "HSE06": -0.36}, "methods_on_its_sign": "they agree", "mean_from_4_to_6_in_the_cell": {"r²SCAN+rVV10": -0.1, "RPBE": -0.02, "rev-vdW-DF2": -0.08, "HSE06": -0.1}}, {"reaction": "OH(surface) + 1/2 Cl₂(g) → Cl(surface) + 1/2 O₂(g) + 1/2 H₂(g)", "mean_from_the_starting_surface": {"r²SCAN+rVV10": 1.17, "RPBE": 1.2, "rev-vdW-DF2": 1.25, "HSE06": 1.28}, "methods_on_its_sign": "they agree"}], "taking_off_an_atom": {"about": "The energy to take one atom of the surface into the gas, alone or with ligands from within 5 Å. PET-MAD-S ranked up to 12 unlike atoms that have enough within that reach, mostly with only their own and the nearest others, and DFT relaxed what the easiest of those left behind. That had no further search, so each value is an upper bound on its reaction's energy in this cell. A lone atom was taken from a modified site. Bonds and moves are net changes, since a like atom can drop into the hole. Only these products were tried.", "from_this_surface": [{"leaves_as": "ZrCl₄(g)", "its_unpaired_electrons_in_r²SCAN+rVV10": 0, "energy_eV": {"r²SCAN+rVV10": 8.78, "RPBE": 4.18, "rev-vdW-DF2": 7.71, "HSE06": 7.0}, "methods_on_the_sign": "they agree", "bonds_cut": {"Zr–Cl": 8, "Zr–O": 6}, "net_bonds_gained_by_the_rest": {"Zr–Cl": -1}, "its_ligands": "It had none of its 4 ligands, and took 4 from other atoms.", "atoms_tried": 1, "largest_move_of_the_rest_Å": 1.77}]}, "the_modified_layer": {"about": "All in r²SCAN+rVV10, as means over each group. For the surface's own atoms, two numbers are the values before and after the modification. Bonds are judged by distance. A back bond joins two of the starting surface's atoms, other than H and terminal groups, and counts as broken once it's 25% longer or another atom has gone into it. ICOHP (more negative for a stronger covalent bond, and not a bond energy) and the bond order ICOBI come from our DFT code's own, still provisional projection, and compare only between bonds of the same elements. Bader's charges are left out where their basins are in doubt. Löwdin's depend on the projection, and show only trends.", "added_atoms": [{"atoms": "6 Cl, bonded to 2 Zr", "height_over_those_Å": 1.94, "Bader_charge_e": -0.69, "Löwdin_charge_e": -0.34, "Cl–Zr": {"length_Å": 2.667, "range_Å": [2.56, 2.89], "ICOHP_eV": -2.79, "ICOBI": 0.45}}], "lowest_and_highest_added_atom_over_the_starting_top_Å": [-0.15, 0.07], "mean_distance_to_the_nearest_like_added_atom_Å": {"Cl": 3.48}, "the_surface's_atoms": [{"atoms": "6 Zr, bonded to 1 Cl of the added atoms", "rise_Å": -0.01, "Bader_charge_e": [2.67, 2.64], "change_of_Löwdin_charge_e": -0.07, "back_bonds_an_atom": {"before": 7.0, "kept": 6.0, "lost_in_the_exchange": 1.0}, "kept_back_bonds": {"to": "O", "length_Å": [2.169, 2.158], "ICOHP_eV": [-3.95, -4.01], "ICOBI": [0.518, 0.525]}}, {"atoms": "3 Zr, bonded to 2 Cl of the added atoms", "rise_Å": -0.04, "Bader_charge_e": [2.7, 2.65], "change_of_Löwdin_charge_e": -0.12, "back_bonds_an_atom": {"before": 7.0, "kept": 5.0, "lost_in_the_exchange": 2.0}, "kept_back_bonds": {"to": "O", "length_Å": [2.167, 2.138], "ICOHP_eV": [-4.07, -4.27], "ICOBI": [0.555, 0.578]}}], "broken_back_bonds_in_the_cell": 0}, "levels_eV": {"about": "The edges are the highest filled and lowest empty levels on the mesh, from the vacuum over the top face. The whole slab's are often states of its untreated back, so the upper half's take only levels with a third or more of their weight above about the starting slab's middle, and can jump by 1 eV or more as a level crosses that share. They are a thin slab's, which may be surface states, and aren't the bulk's ionisation energy or electron affinity.", "edges": {"r²SCAN+rVV10": {"before": {"whole_slab": [-6.5, -2.13], "upper_half": [-6.5, -2.13]}, "after": {"whole_slab": [-7.6, -3.71], "upper_half": [-7.6, -3.71]}}, "HSE06": {"before": {"whole_slab": [-7.2, -1.72], "upper_half": [-7.2, -1.72]}, "after": {"whole_slab": [-8.24, -3.32], "upper_half": [-8.24, -3.32]}}}, "rise_of_the_vacuum_level_over_the_held_atoms'_potential": {"r²SCAN+rVV10": 1.58, "RPBE": 1.56, "rev-vdW-DF2": 1.5, "HSE06": 1.6}}, "other_structures": {"others_that_r²SCAN+rVV10_relaxed_to_within_0.01_to_0.2_eV_a_cell": 0, "some_with_other_sites_or_bonds (which needn't be the next lowest)": [{"r²SCAN+rVV10_energy_above_this_one_eV_a_cell": 2.48, "added_atoms": "4 Cl bonded to 2 Zr; 1 Cl bonded to 1 Zr; 1 Cl bonded to 3 Zr, with at least one of those over 0.6 Å above it. Broken bonds of the surface's own: 1."}]}, "structure": {"about": "Relaxed in r²SCAN+rVV10, in Cartesian Å, and without its 81 deepest atoms.", "cell": [[11.97, 0.0, 0.0], [-4.981, 11.115, 0.0], [0.0, 0.0, 30.0]], "added": ["Cl 8.38 3.23 12.50", "Cl -2.92 10.64 12.50", "Cl 2.73 6.93 12.50", "Cl 1.12 10.01 12.28", "Cl 6.77 6.31 12.28", "Cl 0.45 2.60 12.28"], "others": ["O 4.03 9.20 11.05", "O -2.29 5.49 11.05", "O 3.36 1.79 11.05", "O 9.80 1.58 10.76", "O 4.15 5.28 10.76", "O -1.50 8.98 10.76", "Zr -0.66 11.03 10.74", "Zr 4.99 7.33 10.74", "Zr -1.33 3.62 10.74", "O 6.48 8.92 10.73", "O 0.16 5.21 10.73", "O 5.81 1.51 10.73", "Zr 5.26 10.73 10.36", "Zr -1.06 7.03 10.36", "Zr 4.59 3.32 10.36", "Zr 7.73 2.06 10.29", "Zr 2.08 5.77 10.29", "Zr -3.57 9.47 10.29", "O 0.25 0.19 10.12", "O 0.92 7.60 10.12", "O 6.57 3.90 10.12", "Zr 2.23 9.17 10.03", "Zr 7.88 5.46 10.03", "Zr 1.56 1.76 10.03", "O 8.09 0.05 9.66", "O -3.21 7.46 9.66", "O 2.44 3.76 9.66", "O 3.33 7.37 9.43", "O -2.32 11.07 9.43", "O 8.98 3.66 9.43", "O 0.48 10.26 9.23", "O 6.13 6.56 9.23", "O -0.19 2.86 9.23"]}, "run_times": ["r²SCAN+rVV10 relaxation of the starting surface in our DFT code, with other functionals' single points (126 atoms): 609 s on 16 vCPUs (AMD EPYC).", "r²SCAN+rVV10 relaxations of a gas in our DFT code, with other functionals' single points, 6 runs (2 to 5 atoms): 29 to 800 s each on 8 vCPUs (AMD EPYC).", "r²SCAN+rVV10 relaxations with the treatment undone, in our DFT code (126 atoms): 436 s on 16 vCPUs (AMD EPYC).", "HSE06 single points in our DFT code, from r²SCAN+rVV10's states, 2 runs (120 to 126 atoms): 54 to 87 s each on one H200.", "basin hopping on the learned potentials PET-MAD-XS and PET-MAD-S (1.6), 2 runs (120 atoms): 1,523 to 1,568 s each on 16 vCPUs (AMD EPYC).", "r²SCAN+rVV10 relaxations of a coverage's candidates in our DFT code, with other functionals' single points (120 atoms): 1,480 s on 16 vCPUs (AMD EPYC).", "relaxations with a learned potential, and not DFT, 2 runs (120 atoms): 1 s each on one shared H100.", "r²SCAN+rVV10 relaxations of the surfaces that products leave behind, in our DFT code, with other functionals' single points (115 atoms): 497 s on 16 vCPUs (AMD EPYC)."]}